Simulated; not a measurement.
{"formula": "SrCaCu2O4", "space_group": "Amm2", "property": "band gap and magnetic moments under pressure", "method": {"name": "r²SCAN, from cells of slightly less and more volume with the shape and atoms relaxed, at 0 K", "program": "dft", "known_error": "In our tests of r²SCAN on nine mostly stiff crystals without moments, the gap's dE/d ln V was on average 1.0 eV from the measured one and its dE/dP 7 meV per GPa, though a soft crystal's error per GPa can be many times that, and those tests say nothing of a magnet's slopes."}, "notes": ["The remaining notes are on the crystal's structure and ground state.", "r²SCAN can choose the wrong magnetic order, or give one to a crystal that really has none."], "caution": "Some of these results are doubtful; see the notes after them.", "values": {"gap_slope_with_pressure_meV_per_GPa": -3.4, "gap_slope_with_log_volume_eV": 0.32, "least_direct_gap_slope_with_log_volume_eV": 0.25, "log_moment_slope_with_log_volume": 0.01, "hydrostatic_bulk_modulus_GPa": 95.5}, "structure": {"cell": {"a": 3.871, "b": 3.452, "c": 16.032}, "sites": [["Sr", "2a", 0, 0, 0], ["Ca", "2b", 0.5, 0, 0.3395], ["Cu", "2a", 0, 0, 0.7334], ["Cu", "2b", 0.5, 0, 0.6093], ["O", "2a", 0, 0, 0.6156], ["O", "2a", 0, 0, 0.8502], ["O", "2b", 0.5, 0, 0.4881], ["O", "2b", 0.5, 0, 0.7297]], "relaxed_in": "r²SCAN", "starting_structure": "a calculated one from the Materials Project"}, "ground_state": {"method": "r²SCAN", "program": "dft", "energy_above_hull_meV_per_atom": 26, "band_gap_eV": 1.03, "magnetic_order": "antiferromagnetic"}, "notes_on_the_results": {"notes": ["With 2% less and more volume (steps of 0.02 in ln V), and the shape and atoms relaxed, in the same magnetic order, the pressure changes by +1.99 and −1.83 GPa, which is a bulk modulus of 95.5 GPa. Each 1% of volume changes a by 0.23%, b by 0.66% and c by 0.11%.", "The r²SCAN gap changes by −7 meV when squeezed and by +6 meV when stretched, so dE/d ln V is 0.32 eV and dE/dP is −3.4 meV per GPa.", "The least direct gap changes by −5 meV when squeezed and by +4 meV when stretched, so its dE/d ln V is 0.25 eV and its dE/dP is −2.6 meV per GPa.", "The integral of the spin density's size, which is 0.19 μB per atom, changes by −0.03% when squeezed and by +0.01% when stretched, so d ln m/d ln V is 0.01.", "A slope of under 1 eV in the volume is within the method's error, so even its sign is unsure.", "The remaining notes are on the crystal's structure and ground state.", "Without a U, the gap in r²SCAN of a compound with moments on an open d shell can be several times too narrow."]}, "run_times": {"this_property": ["r²SCAN relaxation in a fixed cell, 9 runs (16 atoms, 196 k-points, spin-polarised): from 45 s (3 steps) to 2.8 min (5 steps) on 16 vCPUs (Intel Xeon), summing to 11 min.", "r²SCAN single point with band energies, 3 runs (16 atoms, 196 k-points, spin-polarised): from 31 s (bands at 90 k-points) to 48 s (bands at 97 k-points) on 16 vCPUs, summing to 2.0 min.", "Together these used 3.5 vCPU-hours."]}}